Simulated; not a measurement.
{"formula": "Ti4Al5", "space_group": "I4/mmm", "property": "plasma frequency and Fermi velocity", "method": {"name": "r²SCAN", "program": "The DFT code and BoltzTraP2 26.3.1", "known_error": "In our tests on 28 metals, its plasma frequencies missed the measured ones by 13% in the median and were mostly too high, most of all in the magnets Fe and FeSn, at 1.7 and 2.6 times the measured."}, "notes": ["BoltzTraP2 interpolated the bands from 4181 irreducible k-points. The sums over the Fermi surface are at 300 K, without spin–orbit coupling, averaged over magnetic domains. The plasma frequency is Drude's, unscreened. All electrons are taken to have one mean free path λ, which isn't calculated. Correlations that make electrons heavier are left out.", "These are the figures of the magnetic order that is given, and can change much with that order."], "caution": "The crystal's structure or ground state is in some doubt; see the notes after the results.", "structure": {"cell": {"a": 8.681, "c": 3.832}, "sites": [["Ti", "8i", 0.3213, 0, 0], ["Al", "2a", 0, 0, 0], ["Al", "8h", 0.3303, 0.3303, 0]], "relaxed_in": "r²SCAN", "starting_structure": "a calculated one from the Alexandria database"}, "values": {"plasma_frequency_eV": 2.59, "rms_fermi_velocity_1e5_m_per_s": 2.39, "resistivity_times_mean_free_path_1e-16_ohm_m2": 19.3, "lowest_plasma_frequency_eV": 2.0, "highest_plasma_frequency_eV": 3.47, "resistivity_times_mean_free_path_along_best_axis_1e-16_ohm_m2": 11.5, "resistivity_times_mean_free_path_along_worst_axis_1e-16_ohm_m2": 29.2}, "ground_state": {"method": "r²SCAN", "program": "dft", "energy_above_hull_meV_per_atom": 64, "magnetic_order": "antiferromagnetic", "kind_of_order_is_decided_in_this_method": false}, "notes_on_the_results": {"notes": ["The plasma frequency is 2.00 eV in the ab plane and 3.47 along c, with a root mean square of 2.59. On their own k-mesh, these sums have 0.72 states per eV and atom at the Fermi level.", "The resistivity times λ is 29.2 × 10⁻¹⁶ Ω m² in the ab plane and 11.5 along c, with a harmonic mean of 19.3.", "The remaining notes are on the crystal's structure and ground state.", "The magnetic order is undecided, since the lowest states are too close to rank with confidence. DFT often gives a metal weak moments that the real one lacks, so this one's may not be real."]}, "run_times": {"this_property": ["r²SCAN single point with band energies, 17 runs (18 atoms, 324 k-points, spin-polarised): from 44 s (bands at 72 k-points) to 2.1 min (bands at 494 k-points) on 16 vCPUs (AMD EPYC), summing to 21 min.", "BoltzTraP2, band interpolation and Boltzmann transport, 4 runs (18 atoms): from 5 s (18 bands, 72 irreducible k-points) to 13 s (20 bands, 1,482 irreducible k-points) on 4 vCPUs (AMD EPYC), summing to 28 s.", "BoltzTraP2, band interpolation and Boltzmann transport (18 atoms, 20 bands, 4,181 irreducible k-points): 49 s on 32 vCPUs (AMD EPYC).", "Together these used 6.0 vCPU-hours."]}}